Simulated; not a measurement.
{"formula": "Ga2AsP", "space_group": "P-4m2", "property": "second-order optical susceptibility", "method": {"name": "r²SCAN perturbation theory to third order, for the electrons at low frequency with the ions held", "program": "The DFT code, with our own scripts for the figures over directions", "known_error": "In our tests on 17 crystals with gaps over 1.5 eV in r²SCAN, a main entry was typically 15% from the one measured with infrared light and at worst 3 times it, in NaNO₂, and small entries were far rougher."}, "notes": ["The response has local fields but no excitons, and keeps r²SCAN's own gap, which is about 1.5 eV on its k-mesh, though a mesh can miss the band edges.", "d is half of χ⁽²⁾, in Voigt's notation with x, y and z along a, b and c. Symmetry, and Kleinman's at low frequency, gives the entries that aren't listed, and all change sign in the inverted crystal.", "A powder's d is Kurtz and Perry's root mean square over orientations, which ignores phase matching. The largest d is a size, without its sign.", "A direction in square brackets is a lattice vector's.", "The remaining notes are on the crystal's structure and ground state.", "The gap in r²SCAN is typically 20 to 30% too narrow, by our tests."], "structure": {"cell": {"a": 3.929, "c": 5.559}, "sites": [["Ga", "2g", 0, 0.5, 0.2585], ["As", "1a", 0, 0, 0], ["P", "1c", 0.5, 0.5, 0.5]], "relaxed_in": "r²SCAN", "starting_structure": "an ordered model of a disordered alloy, made by putting other elements into a structure from the Materials Project or the Crystallography Open Database and relaxing it with the learned potential PET-OMat"}, "values": {"powder_d_pm_per_V": 54.7, "largest_d_with_pump_and_harmonic_polarised_alike_pm_per_V": 74.7, "light_polarised_for_that_d": "along [201]", "d_pm_per_V": {"d31": 64.7}, "refractive_indices_for_light_polarised": {"across c": 3.21, "along c": 3.214}, "miller_ratio_pm_per_V": 0.068}, "ground_state": {"method": "r²SCAN", "program": "dft", "energy_above_hull_meV_per_atom": 8, "magnetic_order": "none"}, "notes_on_the_results": {"notes": ["Miller's ratio is the powder's d over the cube of the mean linear susceptibility. The run bounds its own numerical error at 0.14 pm/V in an entry of d."]}, "run_times": {"this_property": ["r²SCAN DFPT Raman tensors and χ⁽²⁾ with their ground state (4 atoms, 144 k-points, 1,960-point k-mesh for the density and further k-points of its own for the field's response): 2.4 min on 16 vCPUs (AMD EPYC)."]}}